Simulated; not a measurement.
{"formula": "Ca3MgAl8", "space_group": "R3m", "property": "electric field gradients and quadrupole couplings", "method": {"name": "r²SCAN", "program": "dft", "known_error": "In our tests on 74 crystals, 83 quadrupole couplings of various elements lay typically 10% from the measured ones, and within 25% four times in five, though small ones can be far off."}, "notes": ["The gradients are for atoms at rest. Vzz is the tensor's principal value of largest size. A coupling is the size of eQVzz/h, for the isotope's tabulated quadrupole moment Q (Stone, IAEA, INDC(NDS)-0833, 2021). A site's number counts its element's sites in the structure's order."], "caution": "Some of these results are doubtful; see the notes after them.", "values": {"sites": {"Ca1": {"Vzz_1e21_V_per_m2": null}, "Ca2": {"Vzz_1e21_V_per_m2": null}, "Ca3": {"Vzz_1e21_V_per_m2": null}, "Mg": {"Vzz_1e21_V_per_m2": -0.13, "asymmetry": 0.0, "isotope": "25Mg", "quadrupole_coupling_size_MHz": 0.647, "highest_NQR_line_MHz": 0.194}, "Al1": {"Vzz_1e21_V_per_m2": -0.33, "asymmetry": 0.0, "Vzz_axis": "along c", "isotope": "27Al", "quadrupole_coupling_size_MHz": 1.17, "highest_NQR_line_MHz": 0.351}, "Al2": {"Vzz_1e21_V_per_m2": 1.06, "asymmetry": 0.0, "Vzz_axis": "along c", "isotope": "27Al", "quadrupole_coupling_size_MHz": 3.74, "highest_NQR_line_MHz": 1.12}, "Al3": {"Vzz_1e21_V_per_m2": -0.72, "asymmetry": 0.64, "Vzz_axis": "at right angles to c", "isotope": "27Al", "quadrupole_coupling_size_MHz": 2.55, "highest_NQR_line_MHz": 0.716}, "Al4": {"Vzz_1e21_V_per_m2": -0.69, "asymmetry": 0.08, "Vzz_axis": "at 64° to its shortest bond (to Al)", "isotope": "27Al", "quadrupole_coupling_size_MHz": 2.43, "highest_NQR_line_MHz": 0.728}}}, "structure": {"cell": {"a": 5.591, "c": 27.303}, "sites": [["Ca", "3a", 0, 0, 0], ["Ca", "3a", 0, 0, 0.1259], ["Ca", "3a", 0, 0, 0.5027], ["Mg", "3a", 0, 0, 0.6267], ["Al", "3a", 0, 0, 0.3138], ["Al", "3a", 0, 0, 0.8133], ["Al", "9b", 0.1665, 0.8335, 0.3958], ["Al", "9b", 0.1669, 0.8331, 0.8979]], "relaxed_in": "r²SCAN", "starting_structure": "a calculated one from the Alexandria database"}, "ground_state": {"method": "r²SCAN", "program": "dft", "energy_above_hull_meV_per_atom": 8, "magnetic_order": "none"}, "notes_on_the_results": {"notes": ["In 10²¹ V/m², Vzz comes out as +0.14 (asymmetry 0.00) at Ca1, −0.03 (asymmetry 0.00) at Ca2 and −0.15 (asymmetry 0.00) at Ca3. That isn't given as a value, since it changes much with the k-points.", "At Al1, a coarser mesh of k-points changes the gradient by 8%.", "At Al3, a coarser mesh of k-points changes the gradient by 5%.", "At Al4, a coarser mesh of k-points changes the gradient by 7%.", "By Löwdin's projections, Al2's p orbital along the axis of Vzz holds 0.64 electrons, and the two across it 0.84 each on average; Al3's p orbital along the axis of Vzz holds 0.85 electrons, and the two across it 0.76 each on average; Al4's p orbital along the axis of Vzz holds 0.85 electrons, and the two across it 0.76 each on average. These counts move charge from anions to cations, so they compare only between sites with like neighbours, and to about 0.03 electron. In our tests an imbalance of under 0.2 electron followed the gradient poorly.", "At Mg, a coarser mesh of k-points may change the gradient by up to a quarter, or by 0.04 × 10²¹ V/m² where it is small."]}, "run_times": {"this_property": ["r²SCAN single point with electric field gradients (12 atoms, 864 k-points): 12 s on 16 vCPUs (AMD EPYC).", "r²SCAN single point with electric field gradients (12 atoms, 392 k-points): 24 s on 4 vCPUs (AMD EPYC).", "r²SCAN single point (12 atoms, 392 k-points): 29 s on 4 vCPUs (AMD EPYC).", "Together these used 6.7 vCPU-minutes."]}}